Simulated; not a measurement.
{"property": "formation energy and charge levels of a defect in a 2D semiconductor or insulator", "host": "monolayer h-BN (honeycomb)", "formula": "BN", "defect": "P on a site of B beside O on a site of N", "symbol": "P_B–O_N", "series": ["Atoms on a site of B, beside O on a site of N, in monolayer h-BN, with what is put in changing", "Monolayers with P on the site of a cation beside O on the site of an anion, with the host changing"], "method": "Plane-wave PAW DFT in our DFT code, on a free-standing monolayer that repeats only in its plane, with no symmetry and no vibrations. r²SCAN+rVV10 made 69 rough relaxations in a cell of 50 sites at one k-point, from different sites, remade bonds, random moves and net spins, and from the lowest neutral shapes among 120 relaxations in a learned potential. The search had no starts from the learned potential PET-MAD. In 3,051 other cases its starts gave a neutral form over 0.1 eV (4% of a typical gap) below the other first starts' in 1.0%, and such a form of another defect in 2.4%. That test covered only neutral states. r²SCAN+rVV10 relaxed the lowest few at each charge in the main cell of 162 sites at Γ, and HSE06, which has no dispersion here, relaxed the lowest few of those, and each charge's shape at the next. r²SCAN+rVV10 also tried HSE06's lowest. rev-vdW-DF2 relaxed only r²SCAN+rVV10's lowest, or failing that HSE06's. Each of these three functionals has its own lattice, which is held. Forces were brought under 0.025 eV/Å. The charges from −2 to +2 were tried. The screened hybrid is a single point on HSE06's structure. It is r²SCAN with a share of exact exchange that follows the sheet's calculated screening, from 18% at short range to 100% at long range. Spin–orbit coupling is only in the values that name it, which are single points with any moment along the normal. Each listed charge's lowest state in the main cell was tested by our DFT code's search for lower electronic states. A charged cell is corrected to a lone defect by our own form of the dielectric-slab correction (after Komsa and others, Phys. Rev. X 4, 031044), with r²SCAN+rVV10's static polarisabilities and the far atoms' potentials.", "lab_check_and_known_error": "This kind missed its lab check for levels, sites and ionisation energies, and passed it for the type of doping. The levels were measured by tunnelling in Mo and W dichalcogenides on substrates, while these sheets are free, and are themselves uncertain by 0.1 to 0.35 eV. With spin–orbit shifts added, HSE06's one-electron levels missed 21 measured depths by 0.30 eV on average (14% of the gap, against a mark of 10%), mostly by being shallower, and ordered 87% of clearly different pairs rightly. Its charge transition levels missed 12 by 0.29 eV (15%), the screened hybrid's by 0.27 (14%), and both ordered only 55% rightly. HSE06 had the measured type of doping in 24 of 26 cases, and the site, shape or spin in 10 of 14, some of them measured on thicker crystals, and two hosts' ionisation energies missed by 3% on average. Before doubtful measurements were set aside those were 25 of 29, 10 of 15 and, for three hosts, 6%. No formation energy was checked against a measurement. In r²SCAN+rVV10, and mostly in Mo and W dichalcogenides, a cell about twice as large moved formation energies and levels by 0.02 eV on average (under 1% of the mean energy or gap), though a shallow carrier's can move by 0.2. In that functional VASP repeated 49 formation energies to 0.02 eV on average (0.7% of their mean size), and 99 levels to under 0.01 eV (0.3% of the gap). In 59 cases from across this kind, a search with three times the starts found an HSE06 state that was over 0.1 eV lower (4% of a typical gap) at 10 of 195 charges, by up to 0.85 eV, though at none in a Mo or W dichalcogenide.", "definitions": "A defect counts as named while its guests stay near their sites and no other atom leaves its own by most of a bond. Other defects of the same atoms, such as swaps, weren't searched in full. Charge transition levels are thermodynamic, between the lowest shapes and spins found at each charge, and include the weakly screened energy of charging a sheet in vacuum. Of the band gaps, only the screened hybrid's and G₀W₀'s have that energy too, so a level just beyond another method's edge (a negative depth) can be inside a free sheet's gap. The screened hybrid's depths can be a few tenths of an eV too large, as its gap is mostly wider than G₀W₀'s and lacks spin–orbit coupling. A substrate or a dielectric would narrow the gap, and make donors and acceptors shallower. A carrier spreads over the cell if its mean weight on the outer half of the atoms is over 60% of that on all. A charge that is only such a carrier isn't counted, and a method that doesn't hold a charge has no value for its levels. A defect that is positive at mid-gap acts as a donor, and one that is negative as an acceptor, while a neutral one may still be a deep trap. There two charges are given where a level lies within 0.1 eV, and a neutral defect's spread carrier counts as given up. The screening length is 2π times the in-plane polarisability. One-electron levels are Kohn–Sham eigenvalues above that method's valence band, aligned by the far atoms with no charge correction. They're among the ten bands on either side of the last filled one, less those that spread over the cell. Without spin or spin–orbit coupling each holds two electrons. HSE06's solid reservoirs have r²SCAN+rVV10's cells, which are scaled to its own minimum unless they hold layers, chains or molecules. In a limit that is rich in one of the host's elements, the monolayer sets the other's, and no further compound is considered. A method in which the monolayer is unstable against its elements has no such limits. Heights count from the bent sheet, and nearest atoms are in Å from the defect's middle, with z along the normal. Moments are Hirshfeld's. A small v is a vacancy.", "notes": ["The bottom of this sheet's conduction band is a weakly bound state near the vacuum level, so depths from it are less sure.", "At the charge +2, r²SCAN+rVV10 didn't hold a further hole at the defect.", "At the charge -2, r²SCAN+rVV10 didn't hold a further electron at the defect."], "host_values": {"lattice_constants_Å": {"HSE06": [2.495], "r²SCAN+rVV10": [2.499], "rev-vdW-DF2": [2.509]}, "bonds_in_HSE06_Å": {"B–N": [1.44]}, "band_gap_eV": {"HSE06": 5.67, "screened hybrid": 7.72, "r²SCAN+rVV10": 5.21, "rev-vdW-DF2": 4.36, "r²SCAN+rVV10 with spin–orbit coupling": 5.21, "G₀W₀ from r²SCAN, on HSE06's structure": 7.34}, "valence_band_from_the_vacuum_eV": {"HSE06": -6.57, "screened hybrid": -7.85, "r²SCAN+rVV10": -6.04, "rev-vdW-DF2": -5.97, "r²SCAN+rVV10 with spin–orbit coupling": -6.04}, "static_screening_length_in_r²SCAN+rVV10_Å": 8.6, "formation_energy_eV_per_formula_unit": {"HSE06": -2.67, "r²SCAN+rVV10": -2.69, "rev-vdW-DF2": -2.55}}, "formation_energy_when_neutral_eV": {"caution": "Some of these results are doubtful; see the notes after them.", "from black P, O₂ gas, α-B and N₂ gas": {"HSE06": 2.39, "r²SCAN+rVV10": 2.33, "rev-vdW-DF2": 2.27}, "on the two limits": "They are lower bounds, since a guest's own compounds with the host's elements may form first, which can raise them by several eV.", "B-rich, with P from black P and O from O₂ gas": {"HSE06": -0.28, "r²SCAN+rVV10": -0.35, "rev-vdW-DF2": -0.28}, "N-rich, with P from black P and O from O₂ gas": {"HSE06": -0.28, "r²SCAN+rVV10": -0.35, "rev-vdW-DF2": -0.28}, "notes_on_the_results": {"caution": ["The defect bends or strains the whole cell, so its energies depend on the cell's size, and a substrate would change them."]}}, "energy_to_part_it_into_its_two_neutral_defects_eV": {"HSE06": 2.14, "r²SCAN+rVV10": 2.07, "rev-vdW-DF2": 2.02}, "charge_with_the_Fermi_level_at_mid_gap": {"HSE06": "0", "screened hybrid": "0", "r²SCAN+rVV10": "0", "rev-vdW-DF2": "0"}, "charges_stable_within_the_gap": {"HSE06": [1, 0, -1], "screened hybrid": [1, 0, -1]}, "charge_transition_levels": [{"transition": "(+1/0)", "from_the_vacuum_eV": {"HSE06": -4.5, "screened hybrid": -4.59, "r²SCAN+rVV10": -4.55, "rev-vdW-DF2": -4.66, "r²SCAN+rVV10 with spin–orbit coupling": -4.55}, "above_the_valence_band_eV": {"HSE06": 2.07, "screened hybrid": 3.25, "r²SCAN+rVV10": 1.49, "rev-vdW-DF2": 1.32, "r²SCAN+rVV10 with spin–orbit coupling": 1.49}, "below_the_conduction_band_eV": {"HSE06": 3.6, "screened hybrid": 4.47, "r²SCAN+rVV10": 3.71, "rev-vdW-DF2": 3.05, "r²SCAN+rVV10 with spin–orbit coupling": 3.71}}, {"transition": "(0/-1)", "from_the_vacuum_eV": {"HSE06": -1.49, "screened hybrid": -1.43, "r²SCAN+rVV10": -1.49, "rev-vdW-DF2": -1.89, "r²SCAN+rVV10 with spin–orbit coupling": -1.49}, "above_the_valence_band_eV": {"HSE06": 5.08, "screened hybrid": 6.42, "r²SCAN+rVV10": 4.55, "rev-vdW-DF2": 4.09, "r²SCAN+rVV10 with spin–orbit coupling": 4.55}, "below_the_conduction_band_eV": {"HSE06": 0.59, "screened hybrid": 1.3, "r²SCAN+rVV10": 0.66, "rev-vdW-DF2": 0.28, "r²SCAN+rVV10 with spin–orbit coupling": 0.66}}], "agreement_of_the_methods": "HSE06, r²SCAN+rVV10 and rev-vdW-DF2 agree on the sign of the formation energy from the elements, and span 0.12 eV, or 5% of the largest. HSE06, screened hybrid, r²SCAN+rVV10 and rev-vdW-DF2 agree on its charge at mid-gap. From the vacuum, the 4 functionals' (+1/0) levels span 0.16 eV, or 3% of HSE06's gap. From the vacuum, the 4 functionals' (0/-1) levels span 0.46 eV, or 8% of HSE06's gap.", "states": [{"charge": 1, "method": "HSE06", "net_spin_μB": 0, "structure": "One P lies 0.92 Å along the normal from a site of B, with 2 N at 1.66 Å and 1 O at 1.85 Å. One O lies 0.08 Å sideways from a site of N, with 2 B at 1.46 Å and 1 P at 1.85 Å. The two sites are 1.44 Å apart. The sheet bends by 0.4 Å across the cell. The P and the O are 1.85 Å apart.", "Bader_charges_e": ["P +2.18", "O -1.60"], "one_electron_levels_in_the_gap_eV": {"HSE06": ["4.12: empty, 47% on P, 26% on B, 18% on N, 9% on O", "5.04: empty, 51% on B, 24% on N, 20% on P", "5.49 (×2): empty, 68% on B, 22% on N, 5% on P", "5.64: empty, 47% on B, 45% on N"], "r²SCAN+rVV10 with spin–orbit coupling": ["3.21 (×2): empty", "4.26 (×2): empty", "4.73 (×4): empty", "5.12 (×4): empty", "5.18 (×2): empty"]}, "charge_correction_eV": 0.88, "nearest_atoms": ["P 0.00 -0.51 -1.26", "O 0.00 1.02 -0.22", "B -1.28 1.70 -0.17", "B 1.28 1.70 -0.17", "N -1.29 -1.26 -0.53", "N 1.29 -1.26 -0.53", "N -1.25 3.10 -0.04", "N 1.25 3.10 -0.04", "N 2.47 0.93 -0.26", "N -2.47 0.93 -0.27", "B 2.52 -0.52 -0.33", "B -2.52 -0.52 -0.33", "B 1.26 -2.71 -0.32", "B -1.26 -2.71 -0.32", "B 0.00 3.84 -0.01", "N 0.00 -3.40 -0.32"]}, {"charge": 0, "method": "HSE06", "net_spin_μB": 1, "structure": "One P lies 1.24 Å along the normal and 0.17 Å sideways from a site of B, with 2 N at 1.72 Å. One O lies 0.33 Å along the normal and 0.12 Å sideways from a site of N, with 2 B at 1.38 Å. The two sites are 1.45 Å apart. The sheet bends by 0.6 Å across the cell. The P and the O are 2.57 Å apart.", "largest_moments_μB": ["P 0.70", "N 0.06", "N 0.06"], "Bader_charges_e": ["P +1.44", "O -1.62"], "one_electron_levels_in_the_gap_eV": {"HSE06": ["1.88: up, filled, 65% on P, 19% on N, 11% on B, 5% on O", "4.56: down, empty, 63% on P, 17% on B, 16% on N, 5% on O"], "r²SCAN+rVV10 with spin–orbit coupling": ["1.78: filled", "3.78: empty"]}, "nearest_atoms": ["P 0.00 -0.63 -1.73", "O 0.00 1.10 0.17", "B -1.22 1.72 0.00", "B 1.22 1.72 0.00", "N 1.31 -1.24 -0.80", "N -1.31 -1.24 -0.80", "N -1.25 3.16 0.04", "N 1.25 3.16 0.04", "N 2.44 0.97 -0.20", "N -2.44 0.97 -0.20", "B 2.47 -0.47 -0.41", "B -2.47 -0.47 -0.41", "B 1.26 -2.66 -0.55", "B -1.26 -2.66 -0.56", "B 0.00 3.88 0.06", "N 0.00 -3.37 -0.56"]}, {"charge": -1, "method": "HSE06", "net_spin_μB": 0, "structure": "One P lies 1.40 Å along the normal and 0.14 Å sideways from a site of B, with 2 N at 1.79 Å. One O lies 0.56 Å along the normal and 0.15 Å sideways from a site of N, with 2 B at 1.38 Å. The two sites are 1.44 Å apart. The sheet bends by 0.5 Å across the cell. The P and the O are 2.89 Å apart.", "Bader_charges_e": ["P +0.71", "O -1.65"], "one_electron_levels_in_the_gap_eV": {"HSE06": ["0.15: filled, 84% on N, 12% on B", "0.78: filled, 82% on N, 16% on B", "0.93: filled, 51% on N, 36% on P, 11% on B", "4.39: filled, 69% on P, 15% on N, 13% on B"], "r²SCAN+rVV10 with spin–orbit coupling": ["0.00 (×2): filled", "0.15 (×2): filled", "0.82 (×2): filled", "0.87 (×2): filled", "4.19 (×2): filled"]}, "charge_correction_eV": 0.97, "nearest_atoms": ["P 0.00 -0.62 -1.78", "O 0.00 1.11 0.53", "B -1.20 1.69 0.17", "B 1.20 1.69 0.17", "N 1.32 -1.23 -0.72", "N -1.32 -1.23 -0.72", "N -1.24 3.13 0.08", "N 1.24 3.13 0.09", "N 2.43 0.95 -0.01", "N -2.43 0.95 -0.02", "B 2.44 -0.50 -0.28", "B -2.44 -0.50 -0.28", "B 1.26 -2.64 -0.53", "B -1.26 -2.64 -0.53", "B 0.00 3.85 0.09", "N 0.00 -3.38 -0.53"]}], "run_times": ["r²SCAN+rVV10 single point in our DFT code (50 atoms): 9 s on 4 vCPUs (AMD EPYC).", "r²SCAN+rVV10 rough relaxations of the search, up to eight in turn, in our DFT code, 16 runs (50 atoms): 47 to 3,785 s each on 4 vCPUs (AMD EPYC 9755).", "relaxations with a learned potential, and not DFT (50 atoms): 3 s on one shared H100.", "r²SCAN+rVV10 single point in our DFT code, 5 runs (162 atoms): 28 to 138 s each on 16 vCPUs (AMD EPYC, AMD EPYC 9755, Intel Xeon 6975P-C).", "r²SCAN+rVV10 relaxation in our DFT code, 5 runs (162 atoms): 175 to 991 s each on 16 vCPUs (AMD EPYC 9755, Intel Xeon 6975P-C).", "HSE06 single point in our DFT code (162 atoms): 16 s on one H200.", "HSE06 relaxation in our DFT code, 7 runs (162 atoms): 18 to 51 s each on one H100.", "HSE06 search for a lower electronic state in our DFT code, 3 runs (162 atoms): 28 to 35 s each on one H100.", "r²SCAN+rVV10 search for a lower electronic state in our DFT code, 3 runs (162 atoms): 168 to 233 s each on 16 vCPUs (AMD EPYC 9755).", "screened hybrid single point in our DFT code (162 atoms): 33 s on one H200.", "screened hybrid single point with a search for a lower electronic state in our DFT code, 3 runs (162 atoms): 39 to 85 s each on one H100.", "rev-vdW-DF2 single point in our DFT code (162 atoms): 27 s on 16 vCPUs (AMD EPYC).", "rev-vdW-DF2 relaxation with a search for a lower electronic state in our DFT code, 3 runs (162 atoms): 126 to 575 s each on 16 vCPUs (AMD EPYC 9755, Intel Xeon Platinum 8259CL).", "r²SCAN+rVV10 spin–orbit single point in our DFT code (162 atoms): 14 s on one H200.", "r²SCAN+rVV10 spin–orbit single point with a search for a lower electronic state in our DFT code, 3 runs (162 atoms): 13 to 22 s each on one H100."]}